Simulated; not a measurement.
{"property": "adsorption energy", "adsorbate": "pyrrole", "adsorbate_name": "pyrrole", "adsorbate_formula": "C4H5N", "surface": "bare monoclinic WO₃(001)", "series": ["Adsorption of aromatic rings on bare monoclinic WO₃(001), changing the ring", "Adsorption of pyrrole on bare oxides, changing the oxide"], "definition": "The energy of the slab with one adsorbate, less those of the relaxed clean slab and the free adsorbate, so that a negative one means binding. It has no zero-point, thermal or spin–orbit term.", "method": "Plane-wave PAW DFT, with a dipole correction and Gaussian smearing of 0.01 eV, extrapolated to none. r²SCAN+rVV10 relaxed the slabs at a cutoff of 570 eV with a shifted 2×2 mesh. rev-vdW-DF2, RPBE-D3, HSE06-D3 and ωB97M-V are self-consistent single points on those structures, at 510 eV (570 for ωB97M-V). D3 is the dftd3 library's, with zero damping for RPBE and Becke–Johnson damping for HSE06. The free adsorbate is in a box, at Γ, relaxed from a conformer that the learned potential OrbMol chose. The DFT code's cutoffs are the middle of a smooth edge, and its single points have its search for lower electronic states. The slab's runs have no spin, and that with the adsorbate was tested for a magnetic state.", "slab": "The slab was cut from the bulk crystal, with 4 layers of octahedra, of which the lowest 2 are held. Half of the outer W keep their upright O. Its back is bare and relaxed. Its cell has 96 O and 32 W, and one adsorbate on one side, which is 0.92 per nm².", "search": "The learned potential PET-MAD with D3 and another learned potential proposed poses from 240 starts and 64 further moves. DFT took a few steps in 10 trials, and went on to relax 4. The search was for the whole molecule, and didn't look for its reactions, whose products may lie much lower. Starts were put in contact, so a barrier may lie between the gas and a structure here.", "known_errors": "Against 25 measured energies of small molecules on bare MgO, TiO₂ and ZnO, r²SCAN+rVV10 passed our check. It missed them by 0.12 eV on average (20% of their mean), always binding too strongly, and changes between like cases by 0.08 eV (23%). The other methods' errors in the energies were 9% in rev-vdW-DF2, 17% in RPBE-D3, 24% in HSE06-D3 and 19% in ωB97M-V. In 76 adsorptions of molecules on silicon and, less often, its oxide and nitride, mostly weak ones, the mean differences from our values corrected to CCSD(T) were 8% (0.05 eV) for r²SCAN+rVV10, 10% for rev-vdW-DF2, 12% for ωB97M-V, 15% for RPBE-D3 and 17% for HSE06-D3. In 70 random cases, two searches that were at least as thorough as this one differed by over 0.05 eV in five (by up to 1.2 eV, or about 50%), and in a sixth only one of them found a minimum with the molecule whole. So a lower structure is missed in a few per cent or more. In 25 cases, 1.3 to 2 times the area moved the energy by 0.02 eV on average (1%), and 0.19 at most. In 27 cases on nine crystalline faces, a slab half as thick again moved it by 0.01 eV on average (1%) and 0.08 at most, but on rutile TiO₂(110) the thickness moved it by up to 0.3 eV (12%).", "notes": ["The crystal's relaxed lattice is up to 2.5% from the measured one (Acta Cryst. B 25, 1420), and the slab's W planes lie 3 to 4% further apart than in that relaxed crystal."], "adsorption_energy_eV": {"r²SCAN+rVV10": -0.95, "rev-vdW-DF2": -0.75, "RPBE-D3": -0.83, "HSE06-D3": -0.92, "ωB97M-V": -0.9}, "agreement": "The 5 functionals agree on the sign. They span 0.20 eV, or 21% of r²SCAN+rVV10's value.", "log10_of_the_desorption_rate_per_s": {"about": "Only an estimate, which takes the binding energy for the barrier. Its prefactor of 1e16 per second is assumed, and could be off by two or three powers of ten. Each 0.1 eV of error in the energy is about another, and r²SCAN+rVV10 mostly binds too strongly, so the true rate is probably higher, and may lie outside the range. A reaction may come first.", "150 °C": {"r²SCAN+rVV10": 5, "range_over_the_functionals": [5, 7]}, "300 °C": {"r²SCAN+rVV10": 8, "range_over_the_functionals": [8, 9]}}, "in_r²SCAN+rVV10": {"geometry": {"about": "A bond here is a distance within 0.4 Å of the sum of two covalent radii, or 0.3 Å with H, and a partial one within about 0.7 Å.", "binding": "Its C is near enough to the surface's W for a long or partial bond. It donates 1 hydrogen bond.", "bonds_to_the_surface": {"adsorbate C (which had bonds to 1 C, 1 H and 1 N) to surface W (which had bonds to 5 O)": {"ang": [2.84], "bond_index_ICOBI": [0.13]}}, "hydrogen_bonds_ang": [{"adsorbate N–H···O": 2.09}], "height_of_its_lowest_C_over_the_outermost_O_ang": 0.47, "its_most_changed_bonds_free_and_adsorbed_ang": {"C–C": [[1.374, 1.392], [1.418, 1.407], [1.375, 1.382]], "C–N": [[1.369, 1.352], [1.369, 1.379]]}, "angles_free_and_adsorbed_deg": {"at its bonded C": [[107.6, 121.1, 131.3], [106.6, 120.4, 129.6]]}, "largest_move_in_the_slab_but_for_H_ang": {"O": 0.12}, "shortest_distance_to_its_periodic_images_ang": 6.32}, "parts_of_the_energy_eV": {"straining_the_slab": 0.19, "straining_the_adsorbate": 0.08, "between_its_periodic_images_without_the_slab": 0.0, "joining_the_two_in_those_shapes": -1.22}, "rVV10's_term_within_the_whole_eV": -0.4, "bader_charges_e": {"net_on_the_adsorbate's_atoms": 0.15, "at_its_closest_bonds_before_and_after": {"adsorbate C (which had bonds to 1 C, 1 H and 1 N)": [0.39, 0.27], "surface W (which had bonds to 5 O)": [3.13, 3.11]}}, "dipole_of_the_free_adsorbate_debye": 1.89, "shift_of_the_vacuum_level_on_adsorption_eV": -0.49, "structure": {"about": "In Å, from the slab's nearest atom, with z along the outward normal.", "cell_ang": [[10.416, 0.0, 0.0], [-0.042, 10.416, 0.0], [0.0, 0.0, 37.0]], "adsorbate": ["C -2.52 3.66 0.80", "C -3.63 3.11 1.49", "C -3.40 1.75 1.60", "N -2.22 1.47 1.01", "C -1.67 2.61 0.47", "H -2.35 4.70 0.58", "H -4.49 3.64 1.85", "H -4.01 0.97 2.03", "H -1.77 0.57 0.96", "H -0.62 2.64 0.20"], "nearest_atoms_of_the_slab": ["O 0.00 0.00 0.00", "O 0.35 4.97 0.03", "O -5.21 5.30 0.01", "O -4.90 -0.35 -0.02", "O -0.88 3.87 -2.19", "O -3.49 4.15 -1.85", "O -1.15 1.23 -2.15", "W -2.34 2.75 -2.28", "O 1.49 1.59 -1.69", "O -3.70 1.53 -1.65", "O -1.18 6.45 -1.73", "W 0.29 0.13 -1.67", "W 0.37 5.28 -1.63", "O -3.75 6.81 -1.71", "W -4.95 5.37 -1.66", "O 1.78 4.09 -2.13", "O -0.80 -1.42 -2.21", "O -3.38 -1.11 -2.16", "W -4.83 0.04 -1.66"]}}, "orbital_levels_from_the_vacuum_eV": {"about": "A thin slab's edges differ from a thick crystal's, and may be those of either face. An empty level within 1.2 eV of the vacuum is left out.", "r²SCAN+rVV10": {"clean_slab_over_the_whole_zone": {"highest_filled": -8.24, "lowest_empty": -6.9}, "free_adsorbate": {"highest_filled": -5.29}, "clean_slab_on_the_mesh": {"highest_filled": -8.37, "lowest_empty": -6.31}, "with_the_adsorbate_on_the_mesh": {"highest_filled": -6.24, "lowest_empty": -5.82, "shares_of_those_on_the_adsorbate": [0.89, 0.0]}}, "HSE06": {"clean_slab_over_the_whole_zone": {"highest_filled": -8.99, "lowest_empty": -6.78}, "free_adsorbate": {"highest_filled": -5.79}, "clean_slab_on_the_mesh": {"highest_filled": -9.12, "lowest_empty": -6.17}, "with_the_adsorbate_on_the_mesh": {"highest_filled": -6.66, "lowest_empty": -5.69, "shares_of_those_on_the_adsorbate": [0.9, 0.0]}}}, "runs_below": "They are those on the slab with its adsorbate, and any that ran out of memory. The references' had like inputs, and are left out with their warnings. The first steps were stopped after six on purpose, which the DFT code can call a failure.", "run_times": ["relaxations with a learned potential, and not DFT (138 atoms): 36 s on one shared H100.", "search for poses with the learned potential PET-MAD-S 1.6.0 and D3 (138 atoms): 2,029 s on 16 vCPUs (AMD EPYC).", "r²SCAN+rVV10 first steps from several poses in the DFT code, 3 runs (138 atoms): 627 to 2,886 s each on 8 vCPUs (AMD EPYC, Intel Xeon).", "r²SCAN+rVV10 relaxation, 4 runs (138 atoms): 317 to 811 s each on 8 vCPUs (AMD EPYC, Intel Xeon).", "r²SCAN+rVV10 single point, 2 runs (138 atoms): 674 to 2,691 s each on 16 vCPUs (AMD EPYC, Intel Xeon).", "rev-vdW-DF2 and RPBE single points (138 atoms): 120 s on 8 vCPUs (AMD EPYC).", "HSE06 single point (138 atoms): 2,306 s on 16 vCPUs (Intel Xeon).", "run in the DFT code that needed more memory: 2,081 s on 16 vCPUs (AMD EPYC).", "ωB97M-V single point (138 atoms): 3,875 s on 32 vCPUs (Intel Xeon)."]}